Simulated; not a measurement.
{"formula": "Ag3Zn3Al", "space_group": "P6_3/m", "property": "Bader charges", "method": {"name": "r²SCAN, with Bader's analysis of the density", "program": "our DFT code", "known_error": "In our tests on over 100 crystals, our DFT code's and VASP's mean charges of an element differed by 0.01 e in the median, and by about 0.3 e at most, in perchlorates, where our DFT code's match a calculation with all the electrons."}, "notes": ["A Bader charge is not an oxidation state: in a salt it's usually smaller, and in an alloy it also counts how the atoms share the space.", "Our own script averages the atoms' charges, and gives any maximum of the density on a bond between two like atoms of a non-metal or metalloid to those atoms.", "Electrons between the atoms, as in an electride, count as an atom's unless the density has a maximum there."], "structure": {"cell": {"a": 7.486, "c": 4.477}, "sites": [["Ag", "6h", 0.4635, 0.0945, 0.25], ["Zn", "6h", 0.0476, 0.8156, 0.25], ["Al", "2c", "1/3", "2/3", 0.25]], "relaxed_in": "r²SCAN", "starting_structure": "a calculated one from the Alexandria database"}, "values": {"mean_charges_e": {"Ag": -0.46, "Zn": 0.12, "Al": 1.0}, "mean_basin_volumes_Å3": {"Ag": 18.4, "Zn": 13.9, "Al": 11.5}}, "ground_state": {"method": "r²SCAN", "program": "our DFT code", "energy_above_hull_meV_per_atom": 14, "magnetic_order": "none"}, "run_times": {"this_property": ["Our DFT code, r²SCAN single point with Bader charges (14 atoms, 539 k-points): 12 s on 16 vCPUs (AMD EPYC)."]}}